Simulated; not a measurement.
{"material": "Ag(111) on Ti-ended Ti₂SnC(0001) (211 MAX structure)", "family": "metal films on conducting carbides and nitrides", "design": {"metal": "Ag(111)", "substrate": "Ti2SnC(0001):Ti"}, "interface": "Ag(111) on Ti-ended Ti₂SnC(0001) (211 MAX structure)", "metal_structure": "fcc", "model": "A clean film on a clean face, at 0 K. It is strained to a common cell with at least six of its atoms to a layer, and never to a smaller one or a multiple of that, even where the two lattices match, so it usually meets the face at many different sites. The work of adhesion is the work to part them, or twice the metal's surface energy if that is less. The contact angle follows from it by the Young–Dupré equation.", "method": "r²SCAN+rVV10 with PAW at 450 eV, in the DFT code. The learned potential PET-MAD searched for the face's reconstruction and the film's placing, and DFT relaxed the lowest that it found, with the ceramic's lower half held and the film's outer layers rigid. There is no dipole correction. Each material's crystal and surface energy, and an insulator's band edges, were calculated once beforehand, and aren't among this design's timed runs.", "check_against_measurements": {"summary": "The work of adhesion was compared with published wetting, mostly read at second hand (Samsonov 1980, Xiao 1996, Nicholas 1998, Frage 2002, and others). Nearly all is of liquid drops, whose works were divided by 0.78, the median ratio of the liquids' measured tensions to the calculated surface energies. Only six pairs on these crystals were scored, too few for a verdict. Changes between Ag, Cu, Co and Ni on TiN were 0.89 J/m² off, against 1.68 for predicting none. The one change of substrate was 2.7 J/m² off, against a single doubtful angle for Co on ZrN, so the least change is supported only for a change of metal. On TiN and TiC, Ag, Cu, Co and Sn came out 0.5 to 1.2 J/m² too high. Pairs that reacted in the laboratory or were disputed were left out, though some are allowed here, such as Co on TiC. The angle was not scored, and the height is unchecked. Those six are all on the rock salt structure. Two that were found later, Cu on Mo₂C and Ag on Ti₂SnC, were missed by 0.1 and 0.2 J/m². The second was calculated to wet fully, so its value is just twice silver's surface energy. The other structures are unchecked, as are films of Sb, Bi and compounds.", "properties": {"work of adhesion": {"bar": "missed, with an error in a change of 1.30 J/m² where at most 0.45 was allowed, on 4 independent changes where 8 were needed", "least_change_taken_as_resolved": "1.5 J/m²"}}}, "warnings": ["This face's ending names its highest atoms, or an ionic crystal's highest cation, which needn't make up its whole outer plane."], "caution": "Some of these results are doubtful; see the notes after them.", "work_of_adhesion_J_per_m2": 2.48, "work_to_part_J_per_m2": 3.33, "work_to_part_before_sides_relax_J_per_m2": 3.39, "work_to_part_by_PET_MAD_J_per_m2": 2.95, "given_back_as_sides_relax_J_per_m2": {"film": 0.05, "ceramic": 0.01}, "contact_angle_degrees": 0, "metal_surface_energy_J_per_m2": 1.24, "ceramic_surface_energy_mean_of_both_faces_J_per_m2": 2.21, "first_layer_above_highest_ceramic_atom_angstrom": 2.47, "first_layer_to_nearest_ceramic_atom": {"Ag–Ti": {"least_angstrom": 2.68, "mean_angstrom": 2.77, "film_atoms": 9, "film_atoms_near_the_least": 9, "near_means_within_angstrom": 0.35}, "Ag–C": {"least_angstrom": 3.51, "mean_angstrom": 3.73, "film_atoms": 9, "film_atoms_near_the_least": 8, "near_means_within_angstrom": 0.35}, "Ag–Sn": {"least_angstrom": 7.09, "mean_angstrom": 7.12, "film_atoms": 9, "film_atoms_near_the_least": 9, "near_means_within_angstrom": 0.35}}, "in_the_top_angstrom_of_a_cell_of_the_bare_face": "1 Ti", "area_angstrom2": 60.4, "film_principal_strains": [-0.0341, -0.0341], "angle_as_laid_between_film_shortest_in_plane_bond_and_face_shortest_repeat_degrees": 19.1, "k_mesh": [4, 4, 1], "crystals": ["Ti₂SnC is indexed in P63/mmc, with a = 3.156 Å, c = 13.692 Å, as DFT relaxed it. It started from the Materials Project's entry mp-3871, which PET-MAD relaxed first."], "structure_relaxed_by_PET_MAD": {"cell_angstrom": [[-1.578, 8.2, 0.0], [-6.312, -5.467, 0.0], [0.0, 0.0, 32.41]], "elements": ["Ti", "Ti", "Ti", "Ti", "Ti", "Ti", "Ti", "C", "C", "C", "C", "C", "C", "C", "Ti", "Ti", "Ti", "Ti", "Ti", "Ti", "Ti", "Sn", "Sn", "Sn", "Sn", "Sn", "Sn", "Sn", "Ti", "Ti", "Ti", "Ti", "Ti", "Ti", "Ti", "C", "C", "C", "C", "C", "C", "C", "Ti", "Ti", "Ti", "Ti", "Ti", "Ti", "Ti", "Sn", "Sn", "Sn", "Sn", "Sn", "Sn", "Sn", "Ag", "Ag", "Ag", "Ag", "Ag", "Ag", "Ag", "Ag", "Ag", "Ag", "Ag", "Ag", "Ag", "Ag", "Ag", "Ag", "Ag", "Ag", "Ag", "Ag", "Ag", "Ag", "Ag", "Ag", "Ag", "Ag", "Ag", "Ag", "Ag", "Ag", "Ag", "Ag", "Ag", "Ag", "Ag", "Ag"], "positions_angstrom": [[-6.298, -1.793, 17.117], [-4.73, 0.871, 17.118], [-3.184, 3.673, 17.119], [-6.324, 3.637, 17.11], [-3.162, -1.821, 17.111], [-1.526, 0.922, 17.119], [-1.582, 6.396, 17.102], [-6.311, 0.008, 16.005], [-4.734, 2.721, 16.034], [-3.161, 5.473, 16.009], [-4.735, -2.73, 16.017], [-3.132, 0.005, 16.028], [-1.579, 2.753, 16.045], [-7.883, 2.738, 15.99], [-4.723, -0.905, 14.898], [-3.147, 1.828, 14.919], [-1.578, 4.562, 14.904], [-4.738, 4.552, 14.902], [-1.575, -0.907, 14.896], [-6.315, -3.628, 14.901], [-6.304, 1.826, 14.897], [-6.309, -1.823, 12.553], [-4.726, 0.908, 12.554], [-3.154, 3.638, 12.555], [-6.311, 3.642, 12.551], [-3.153, -1.828, 12.552], [-1.576, 0.911, 12.554], [-1.575, 6.373, 12.549], [-4.734, -0.911, 10.214], [-3.156, 1.822, 10.214], [-1.578, 4.556, 10.214], [-4.734, 4.556, 10.214], [-1.578, -0.911, 10.214], [-6.312, -3.644, 10.214], [-6.312, 1.822, 10.214], [-6.312, -0.0, 9.098], [-4.734, 2.733, 9.098], [-3.156, 5.467, 9.098], [-4.734, -2.733, 9.098], [-3.156, -0.0, 9.098], [-1.578, 2.733, 9.098], [-0.0, 0.0, 9.098], [-6.312, -1.822, 7.999], [-4.734, 0.911, 7.999], [-3.156, 3.644, 7.999], [-6.312, 3.644, 7.999], [-3.156, -1.822, 7.999], [-1.578, 0.911, 7.999], [-1.578, 6.378, 7.999], [-4.729, -0.914, 5.5], [-3.151, 1.819, 5.5], [-1.573, 4.552, 5.5], [-4.729, 4.552, 5.5], [-1.573, -0.914, 5.5], [-6.307, -3.648, 5.5], [-6.307, 1.819, 5.5], [-7.541, 2.578, 19.539], [-3.279, 6.244, 19.555], [-8.56, 8.025, 19.556], [-5.343, 4.481, 19.571], [-4.293, 11.675, 19.782], [-8.049, 5.218, 19.602], [-6.507, 9.982, 19.686], [-3.948, 8.939, 19.707], [-6.006, 7.167, 19.529], [-8.585, 3.795, 22.088], [-4.38, 7.432, 22.094], [-8.049, 1.071, 22.052], [-6.474, 5.631, 22.056], [-3.843, 4.725, 22.105], [-9.08, 6.54, 22.135], [-5.962, 2.913, 22.098], [-4.905, 10.18, 22.157], [-7.001, 8.364, 22.068], [-3.319, 10.486, 24.558], [-5.423, 8.664, 24.558], [-2.793, 7.753, 24.558], [-7.527, 6.842, 24.558], [-4.897, 5.931, 24.558], [-2.267, 5.02, 24.558], [-7.001, 4.109, 24.558], [-4.371, 3.198, 24.558], [-6.475, 1.375, 24.558], [-7.527, 2.59, 26.91], [-3.319, 6.235, 26.91], [-8.579, 8.057, 26.91], [-5.423, 4.412, 26.91], [-4.371, 11.701, 26.91], [-8.053, 5.324, 26.91], [-6.475, 9.879, 26.91], [-3.845, 8.968, 26.91], [-5.949, 7.146, 26.91]]}, "structure_relaxed_by_DFT": {"cell_angstrom": [[-1.578, 8.2, 0.0], [-6.312, -5.467, 0.0], [0.0, 0.0, 32.41]], "elements": ["Ti", "Ti", "Ti", "Ti", "Ti", "Ti", "Ti", "C", "C", "C", "C", "C", "C", "C", "Ti", "Ti", "Ti", "Ti", "Ti", "Ti", "Ti", "Sn", "Sn", "Sn", "Sn", "Sn", "Sn", "Sn", "Ti", "Ti", "Ti", "Ti", "Ti", "Ti", "Ti", "C", "C", "C", "C", "C", "C", "C", "Ti", "Ti", "Ti", "Ti", "Ti", "Ti", "Ti", "Sn", "Sn", "Sn", "Sn", "Sn", "Sn", "Sn", "Ag", "Ag", "Ag", "Ag", "Ag", "Ag", "Ag", "Ag", "Ag", "Ag", "Ag", "Ag", "Ag", "Ag", "Ag", "Ag", "Ag", "Ag", "Ag", "Ag", "Ag", "Ag", "Ag", "Ag", "Ag", "Ag", "Ag", "Ag", "Ag", "Ag", "Ag", "Ag", "Ag", "Ag", "Ag", "Ag"], "positions_angstrom": [[-6.295, -1.8, 17.072], [-4.733, 0.865, 17.074], [-3.189, 3.667, 17.077], [-6.324, 3.647, 17.066], [-3.169, -1.828, 17.069], [-1.538, 0.916, 17.073], [-1.586, 6.385, 17.061], [-6.315, 0.005, 15.975], [-4.738, 2.722, 16.002], [-3.161, 5.468, 15.981], [-4.738, -2.732, 15.975], [-3.141, 0.002, 15.993], [-1.584, 2.746, 16.01], [-7.887, 2.734, 15.968], [-4.729, -0.909, 14.857], [-3.154, 1.826, 14.883], [-1.581, 4.555, 14.87], [-4.739, 4.552, 14.864], [-1.581, -0.911, 14.863], [-6.318, -3.633, 14.863], [-6.307, 1.824, 14.865], [-6.314, -1.817, 12.532], [-4.731, 0.915, 12.534], [-3.158, 3.644, 12.537], [-6.316, 3.647, 12.532], [-3.157, -1.823, 12.531], [-1.582, 0.915, 12.535], [-1.579, 6.379, 12.532], [-4.734, -0.911, 10.214], [-3.156, 1.822, 10.214], [-1.578, 4.556, 10.214], [-4.734, 4.556, 10.214], [-1.578, -0.911, 10.214], [-6.312, -3.644, 10.214], [-6.312, 1.822, 10.214], [-6.312, 0.0, 9.098], [-4.734, 2.733, 9.098], [-3.156, 5.467, 9.098], [-4.734, -2.733, 9.098], [-3.156, 0.0, 9.098], [-1.578, 2.733, 9.098], [-0.0, 0.0, 9.098], [-6.312, -1.822, 7.999], [-4.734, 0.911, 7.999], [-3.156, 3.644, 7.999], [-6.312, 3.644, 7.999], [-3.156, -1.822, 7.999], [-1.578, 0.911, 7.999], [-1.578, 6.378, 7.999], [-4.729, -0.914, 5.5], [-3.151, 1.819, 5.5], [-1.573, 4.552, 5.5], [-4.729, 4.552, 5.5], [-1.573, -0.914, 5.5], [-6.307, -3.648, 5.5], [-6.307, 1.819, 5.5], [-7.544, 2.572, 19.458], [-3.283, 6.236, 19.494], [-8.561, 8.019, 19.494], [-5.344, 4.474, 19.507], [-4.297, 11.669, 19.704], [-8.049, 5.211, 19.531], [-6.512, 9.974, 19.612], [-3.952, 8.932, 19.629], [-6.01, 7.157, 19.458], [-8.58, 3.796, 22.014], [-4.381, 7.435, 22.017], [-8.049, 1.074, 21.983], [-6.474, 5.632, 21.972], [-3.843, 4.727, 22.033], [-9.08, 6.542, 22.052], [-5.959, 2.913, 22.019], [-4.901, 10.182, 22.08], [-7.001, 8.365, 21.998], [-3.316, 10.487, 24.446], [-5.42, 8.665, 24.446], [-2.79, 7.754, 24.446], [-7.524, 6.843, 24.446], [-4.894, 5.932, 24.446], [-2.264, 5.021, 24.446], [-6.998, 4.11, 24.446], [-4.368, 3.199, 24.446], [-6.472, 1.376, 24.446], [-7.524, 2.591, 26.799], [-3.316, 6.236, 26.799], [-8.576, 8.058, 26.799], [-5.42, 4.414, 26.799], [-4.368, 11.702, 26.799], [-8.05, 5.325, 26.799], [-6.472, 9.88, 26.799], [-3.842, 8.969, 26.799], [-5.946, 7.147, 26.799]]}, "work_of_adhesion_is_capped": "The calculated work to part is larger than the metal's own work of cohesion, so the work of adhesion is the latter. The work to part is the interface's, and a margin of under about 0.1 J/m² doesn't settle which would break first.", "notes_on_the_results": {"known_limit": "The work to part is the strained film's, while the metal's surface energy is the unstrained one. The contact angle, the cap on the work of adhesion and any interface energy therefore mix the two, and may be biased where the strain changes the film's area by over 5%, as it does in this cell. The size of that bias wasn't calculated. "}, "run_times": ["search of a film's placings with PET-MAD (92 atoms): 28 s on 16 vCPUs (AMD EPYC).", "r²SCAN+rVV10 relaxation of a slab, 5 runs (36 to 92 atoms): 48 to 583 s each on 16 vCPUs (AMD EPYC, Intel Xeon)."]}